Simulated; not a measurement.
{"formula": "La8RuRh3", "space_group": "C222", "property": "orbital make-up of the electronic states", "method": {"name": "r²SCAN, with Löwdin's projections of the states", "program": "our DFT code", "known_error": "In our tests on 61 crystals, our DFT code and VASP agreed within 0.05 eV on a centre and 1 point on a share nine times in ten, but another choice of orbitals often changes a share by 10 to 60% of itself, and typically moves a centre by 0.1 eV, or by 0.3 for an early metal's d and 0.7 for a metal's p."}, "notes": ["Our DFT code projects the states on free atoms' orbitals, made orthogonal by Löwdin's method, and our own script averages over energy, so counts and shares are approximate.", "A shell's centre is the mean energy of the middle 80% of its filled states, over all its element's atoms, and its marks are the means around their 10% and 90% points. Its count includes its share of the bonds, so a formally empty shell has one too.", "Energies are from the Fermi level, and states are counted down to −12 eV, or −17 for La 5d. A shell may have gaps between its marks, so its centre is a mean and needn't be a level. Weight in a distant band can pull a mark far out, and the centre too.", "Densities of states are of both spins, and are converged to about 5%, except beside narrow peaks and in dips. Those at the Fermi level are averaged over about 0.1 eV, so beside a steep edge they take in its tail.", "The rest of the states lies in shells that aren't named, such as most elements' outer s, or in no orbital, as between the atoms. Most metals' empty p shells aren't projected on, so their neighbours' counts and shares take in part of that weight.", "The d shell of La is wide enough to take in part of the neighbours' states, so its weight in the filled states and at the Fermi level can be too high.", "The f shell of La is empty in the free atom, so its count is mixed in from other states, and its weight in the filled states and at the Fermi level depends much on the projection."], "structure": {"cell": {"a": 8.063, "b": 11.92, "c": 8.261}, "sites": [["La", "4g", 0, 0.2352, 0], ["La", "4h", 0, 0.2381, 0.5], ["La", "8l", 0.2429, 0.0082, 0.246], ["Ru", "2a", 0, 0, 0], ["Rh", "2d", 0, 0, 0.5], ["Rh", "4k", 0.25, 0.25, 0.2557]], "relaxed_in": "r²SCAN", "starting_structure": "a calculated one from the Alexandria database"}, "values": {"filled_shells": {"La 5d": {"electrons_per_atom": 2.0, "centre_eV": -1.8, "lower_mark_eV": -3.3, "upper_mark_eV": -0.3}, "La 4f": {"electrons_per_atom": 0.2, "centre_eV": -2.07, "lower_mark_eV": -3.1, "upper_mark_eV": -0.4}, "Ru 4d": {"electrons_per_atom": 7.4, "centre_eV": -2.15, "lower_mark_eV": -2.9, "upper_mark_eV": -1.8}, "Rh 4d": {"electrons_per_atom": 8.3, "centre_eV": -2.81, "lower_mark_eV": -3.4, "upper_mark_eV": -2.1}}, "states_at_the_fermi_level_per_eV_per_atom": 0.82, "mean_states_per_eV_per_atom_in_ranges_from_the_fermi_level": {"−1.5 to 0 eV": 0.65, "−0.3 to 0 eV": 0.66, "0 to 0.3 eV": 1.0, "0 to 1.5 eV": 1.47}, "shares_at_the_fermi_level_percent": {"La 5d": 72, "La 4f": 6, "Rh 4d": 3, "Ru 4d": 2, "the rest": 17}, "states_at_the_fermi_level_per_eV_per_atom_of_its_element": {"La 5d": 0.89, "La 4f": 0.076, "Ru 4d": 0.16, "Rh 4d": 0.1}}, "ground_state": {"method": "r²SCAN", "program": "our DFT code", "energy_above_hull_meV_per_atom": 32, "magnetic_order": "none"}, "notes_on_the_results": {"notes": ["Within 1.5 eV of the Fermi level the density of states, per eV and atom and averaged over about 0.1 eV, is highest (2.12) at +1.30 eV. Within 1.5 eV of the Fermi level it is lowest (0.39) at −0.45 eV."]}, "run_times": {"this_property": ["Our DFT code, r²SCAN single point with density of states (12 atoms, 180 k-points, 800-point k-mesh for the density of states): 1.8 min on 16 vCPUs (AMD EPYC)."]}}